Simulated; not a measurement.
{"formula": "SnS2", "space_group": "P-3m1", "property": "phonon spectrum", "method": {"name": "harmonic phonons by finite displacements in r²SCAN+rVV10", "program": "Our DFT code for the forces and phonopy 4.13 for the interpolation, with our own scripts for the force constants and sums", "known_error": "In our tests of r²SCAN on insulators without moments, the highest optical frequency at Γ, without any longitudinal shift, was typically 1.3% from the measured one (91 crystals) and the entropy at 298 K 1.2% (62), with nine in ten within about 6 and 4%, but one soft polar mode was 30% too low."}, "notes": ["The force constants are from frozen waves at 14 distinct wavevectors, on a superlattice that is at least 17 Å across.", "The LO–TO splitting is from Born charges and ε∞ found by perturbation theory in our DFT code with r²SCAN.", "The optical frequencies at Γ are without the shift of the longitudinal modes.", "The sums over the modes are given whether or not the crystal survives to each temperature, and leave out anharmonicity and thermal expansion.", "An instability between the calculated wavevectors could be missed, as could a weak one to a uniform strain.", "The Debye temperature is that of a Debye spectrum with the same mean frequency, and can lie far from the usual one, which rests on the sound waves.", "The dispersion's lines are in the reciprocal axes of the conventional cell, and run from Γ up to the wave that doubles the primitive cell. A point with * is interpolated, which is least sure for the lowest branches, and can make a real mode imaginary. At ζ = 0 the longitudinal modes have their shift for that direction.", "The values leave out spin–orbit coupling.", "The remaining notes are on the crystal's structure and ground state.", "The gap in r²SCAN+rVV10 is typically 20 to 30% too narrow, by our tests."], "values": {"has_imaginary_modes": false, "highest_frequency_cm-1": 362, "optical_frequencies_at_gamma_cm-1": [208, 208, 210, 210, 318, 344], "highest_longitudinal_frequency_at_gamma_cm-1": 359, "frequencies_at_zone_boundary_cm-1": {"A": [27, 27, 45, 200, 200, 217, 217, 312, 362], "L": [75, 98, 173, 202, 246, 256, 284, 311, 316], "M": [76, 99, 174, 186, 252, 262, 290, 307, 316]}, "dispersion_cm-1": {"(ζ, 0, 0)": {"ζ = 0": [0, 0, 0, 208, 210, 210, 313, 318, 344], "ζ = 1/8*": [23, 38, 71, 200, 224, 229, 305, 322, 331], "ζ = 1/4*": [48, 70, 129, 194, 239, 259, 292, 306, 324], "ζ = 3/8*": [68, 91, 165, 189, 249, 267, 284, 304, 320], "ζ = 1/2": [76, 99, 174, 186, 252, 262, 290, 307, 316]}, "(ζ, ζ, 0)": {"ζ = 0": [0, 0, 0, 208, 210, 210, 313, 318, 344], "ζ = 1/6": [54, 94, 134, 210, 236, 261, 298, 304, 315], "ζ = 1/4*": [71, 125, 156, 226, 255, 258, 293, 305, 307], "ζ = 1/3": [73, 147, 147, 243, 259, 259, 286, 305, 305], "ζ = 1/2": [76, 99, 174, 186, 252, 262, 290, 307, 316]}, "(0, 0, ζ)": {"ζ = 0": [0, 0, 0, 208, 208, 210, 210, 318, 359], "ζ = 1/8*": [9, 9, 18, 205, 205, 213, 213, 317, 359], "ζ = 1/4*": [18, 18, 32, 202, 202, 216, 216, 316, 360], "ζ = 3/8*": [24, 24, 42, 200, 200, 217, 217, 313, 362], "ζ = 1/2": [27, 27, 45, 200, 200, 217, 217, 312, 362]}}, "density_of_states": {"bin_width_cm-1": 20, "percent_of_modes": [0, 2, 4, 9, 4, 4, 3, 5, 3, 2, 7, 7, 11, 7, 10, 19, 3, 1, 0]}, "mean_frequency_cm-1": 213, "mean_frequency_by_element_cm-1": {"Sn": 138, "S": 250}, "debye_temperature_of_the_mean_frequency_K": 408, "widest_gap_cm-1": 12, "branch_groups": [{"branches": 3, "range_cm-1": [0, 174], "kinetic_energy_percent": {"Sn": 79, "S": 21}}, {"branches": 6, "range_cm-1": [186, 362], "kinetic_energy_percent": {"S": 89, "Sn": 11}}], "zero_point_energy_meV_per_atom": 39.6, "vibrational_free_energy_meV_per_atom": {"50 K": 39, "100 K": 36, "200 K": 21, "298 K": -5, "600 K": -124, "1000 K": -341}, "vibrational_entropy_J_per_K_mol_atoms": {"50 K": 3.0, "100 K": 8.9, "200 K": 20.4, "298 K": 29.0, "600 K": 45.5, "1000 K": 58.0}, "isochoric_heat_capacity_J_per_K_mol_atoms": {"50 K": 5.1, "100 K": 12.5, "200 K": 20.2, "298 K": 22.6, "600 K": 24.3, "1000 K": 24.7}, "isochoric_specific_heat_at_298_K_J_per_g_K": 0.37, "mean_on_site_force_constant_N_per_m": {"Sn": 181, "S": 127}, "rms_displacement_along_one_axis_at_298_K_Å": {"Sn": 0.1, "S": 0.101}, "rms_displacement_along_one_axis_at_0_K_Å": {"Sn": 0.039, "S": 0.051}, "rms_displacement_by_axis_at_298_K_Å": {"Sn": {"c": 0.132, "perpendicular to c": 0.08}, "S": {"c": 0.112, "perpendicular to c": 0.094}}}, "measured": ["The measured heat capacity is 23.37 J/(K·mol of atoms), at 298 K (assessed by Robie and Hemingway, U.S. Geological Survey Bulletin 2131, 1995).", "The measured standard entropy is 29.17 J/(K·mol of atoms), at 298 K (assessed by Robie and Hemingway, U.S. Geological Survey Bulletin 2131, 1995).", "The measured highest infrared-active phonon that isn't an LO mode is 339 cm⁻¹, at room temperature, by far-infrared reflectivity, on a single crystal (Mitrinovic, Fizika, 1978).", "A measured heat capacity is at constant pressure, and so tends to lie above one at constant volume. It also includes any share of the spins and of the conduction electrons.", "A measured entropy includes any share of the spins and of the conduction electrons, and what expansion adds, which a value at a fixed volume leaves out.", "A measured frequency includes anharmonicity, which a harmonic one leaves out, and a mode that the measurement doesn't see can lie higher.", "Measured: heat capacity 70 J/(mol K), or 23.3 J/(K·mol of atoms) (298 K).", "Measured: heat capacity 70.1 J/(mol K) (298.15 K).", "Measured: standard entropy 87.4 J/(mol K), or 29.1 J/(K·mol of atoms) (hexagonal, 298.15 K).", "Measured: standard entropy 87.4 J/(mol K) (hexagonal, 298.15 K).", "Measured: standard entropy 87.4 J/(mol K) (hexagonal, 298 K)."], "structure": {"cell": {"a": 3.661, "c": 5.965}, "sites": [["Sn", "1a", 0, 0, 0], ["S", "2d", "1/3", "2/3", 0.2455]], "relaxed_in": "r²SCAN+rVV10", "starting_structure": "a measured one from the Crystallography Open Database"}, "ground_state": {"method": "r²SCAN+rVV10", "program": "our DFT code", "energy_above_hull_meV_per_atom": 0, "magnetic_order": "none"}, "repeats": [{"of": "harmonic phonons", "report": ["VASP repeated the harmonic phonons with r²SCAN+rVV10, on our DFT code's structure, at all its wavevectors. The Born charges and ε∞ are our DFT code's.", "Stability of the harmonic phonons in r²SCAN+rVV10: no mode is imaginary at the wavevectors that were calculated, and the interpolation finds none between them, though it can miss a weak instability to a uniform strain.", "At Γ the optical modes are at 208 (×2), 210 (×2), 318 and 344 cm⁻¹. That is without the field of a longitudinal wave, with which the highest is 359 cm⁻¹. The whole spectrum's top is 362 cm⁻¹.", "On the zone's boundary, where a wave doubles the cell, the lowest mode at each point is 27 cm⁻¹ at A, 74 cm⁻¹ at L and 75 cm⁻¹ at M. The softest has 68% of its kinetic energy on Sn and 32% on S, and moves the atoms mostly perpendicular to c.", "Branches, with each element's share of their kinetic energy: 3 from 0 to 174 cm⁻¹ (79% Sn, 21% S); 6 from 186 to 362 cm⁻¹ (89% S, 11% Sn). The gap between them is 12 cm⁻¹ wide, and the frequency of its upper edge is 1.07 times that of its lower edge.", "The mean frequency is 213 cm⁻¹. By element it is 138 for Sn and 250 for S. At 298 K the root-mean-square displacement along one axis, averaged over all directions, is 0.101 Å for Sn and 0.101 Å for S.", "The zero-point energy is 39.5 meV per atom, and the vibrational free energy, with it, is −5 meV per atom at 298 K, −124 at 600 K and −341 at 1000 K. At 298 K the entropy is 29.0 and the heat capacity at constant volume 22.6 J/(K·mol of atoms), which is 91% of 3R. These leave out anharmonicity and thermal expansion.", "For this check both codes moved the atoms by about 0.025 Å, and not the first run's 0.003, so our test by energy that the electrons kept their state is looser. VASP's energy at rest isn't tested, since the codes' energies can't be compared.", "VASP repeated the forces on our DFT code's structure."], "run_times": {"this_calculation": ["Our DFT code, r²SCAN+rVV10 single point, 4 runs (3 atoms, 576 k-points): 16 to 19 s each on 4 vCPUs (AMD EPYC), summing to 72 s.", "Our DFT code, r²SCAN+rVV10 single point, 44 runs: from 7 s (6 atoms, 288 k-points) to 33 s (18 atoms, 96 k-points) on 16 vCPUs (AMD EPYC), summing to 12 min.", "phonopy, phonon spectrum and thermal properties from given force constants (3 atoms): 2 s on 4 vCPUs (Intel Xeon)."]}}], "notes_on_the_results": {"notes": ["The zone's boundary is listed only where a wave doubles the cell. The softest mode there has 68% of its kinetic energy on Sn and 32% on S, and moves the atoms mostly perpendicular to c."]}, "run_times": {"this_property": ["Our DFT code, r²SCAN+rVV10 single point, 5 runs (3 atoms, 576 k-points): 7 to 21 s each on 4 vCPUs (AMD EPYC), summing to 66 s.", "Our DFT code, r²SCAN+rVV10 single point, 44 runs: from 7 s (6 atoms, 288 k-points) to 21 s (18 atoms, 96 k-points) on 16 vCPUs (AMD EPYC), summing to 10 min.", "Our DFT code, r²SCAN DFPT permittivity and Born charges with their ground state (3 atoms, 243 k-points, further k-points of its own for the field's response): 18 s on 4 vCPUs (AMD EPYC).", "phonopy, phonon spectrum and thermal properties from given force constants (3 atoms): 2 s on 4 vCPUs (Intel Xeon).", "phonopy, phonon density of states from given force constants (3 atoms): 2 s on 4 vCPUs (AMD EPYC).", "phonopy, phonon dispersion from given force constants (3 atoms): 1 s on 4 vCPUs (AMD EPYC).", "Together these used 2.9 vCPU-hours."]}}